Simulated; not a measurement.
{"formula": "BaPbSn2Te4", "space_group": "P2/m", "property": "orbital make-up of the electronic states", "method": {"name": "r²SCAN+rVV10, with Löwdin's projections of the states", "program": "our DFT code", "known_error": "In our tests on 61 crystals, our DFT code and VASP agreed within 0.05 eV on a centre and 1 point on a share nine times in ten, but another choice of orbitals often changes a share by 10 to 60% of itself, and typically moves a centre by 0.1 eV, or by 0.3 for an early metal's d and 0.7 for a metal's p."}, "notes": ["Our DFT code projects the states on free atoms' orbitals, made orthogonal by Löwdin's method, and our own script averages over energy, so counts and shares are approximate.", "A shell's centre is the mean energy of the middle 80% of its filled states, over all its element's atoms, and its marks are the means around their 10% and 90% points. Its count includes its share of the bonds, so a formally empty shell has one too.", "Energies are from the valence-band top, and states are counted down to −17 eV. A shell may have gaps between its marks, so its centre is a mean and needn't be a level. Weight in a distant band can pull a mark far out, and the centre too.", "The shares of the highest filled and the lowest empty state are means over any states that are degenerate with them. Those within 0.3 eV can differ, since a flatter band nearby can outweigh that state.", "The rest of the states lies in shells that aren't named, such as most elements' outer s, or in no orbital, as between the atoms. Most metals' empty p shells aren't projected on, so their neighbours' counts and shares take in part of that weight.", "The empty d shell of Ba is projected on for the shares, and not for the counts.", "The d shell of Ba is wide enough to take in part of the neighbours' states, so its weight in the filled states can be too high.", "These states are calculated without spin–orbit coupling, which would split Ba 5p, Pb 6p, Sn 5p and Te 5p, and could mix or swap the make-up of the band edges.", "The remaining notes are on the crystal's structure and ground state.", "The ground state's two gaps alone don't show whether spin–orbit coupling has inverted the bands.", "Without spin–orbit coupling, the gap in r²SCAN+rVV10 of a compound of Pb, Bi or Po can be far wider than the real one, as it is in PbTe and Bi₂Te₃.", "With spin–orbit coupling a gap in r²SCAN+rVV10 is usually too narrow, unless the bands are inverted, so it needn't be nearer the real one than the gap without."], "values": {"filled_shells": {"Ba 5p": {"electrons_per_atom": 6.0, "centre_eV": -13.3, "lower_mark_eV": -13.4, "upper_mark_eV": -12.3}, "Pb 6s": {"electrons_per_atom": 1.9, "centre_eV": -7.88, "lower_mark_eV": -9.8, "upper_mark_eV": -3.2}, "Pb 6p": {"electrons_per_atom": 1.8, "centre_eV": null, "lower_mark_eV": null, "upper_mark_eV": -1.1}, "Sn 5s": {"electrons_per_atom": 1.9, "centre_eV": -5.72, "lower_mark_eV": -8.6, "upper_mark_eV": -0.5}, "Sn 5p": {"electrons_per_atom": 1.9, "centre_eV": null, "lower_mark_eV": null, "upper_mark_eV": -1.7}, "Te 5s": {"electrons_per_atom": 1.8, "centre_eV": -10.74, "lower_mark_eV": -11.6, "upper_mark_eV": -8.3}, "Te 5p": {"electrons_per_atom": 4.6, "centre_eV": -2.09, "lower_mark_eV": -4.8, "upper_mark_eV": -0.6}}, "shares_within_0.3_eV_of_the_valence_band_top_percent": {"Te 5p": 65, "Sn 5s": 22, "Ba 5d": 6, "Sn 5p": 1, "Pb 6p": 1, "Te 5s": 1, "Pb 6s": 1, "the rest": 3}, "shares_within_0.3_eV_of_the_conduction_band_bottom_percent": {"Pb 6p": 41, "Sn 5p": 38, "Te 5s": 12, "Te 5p": 4, "the rest": 4}, "shares_of_the_highest_filled_state_percent": {"Te 5p": 70, "Sn 5s": 24, "Pb 6s": 1, "Te 5s": 1, "the rest": 4}, "shares_of_the_lowest_empty_state_percent": {"Pb 6p": 43, "Sn 5p": 37, "Te 5s": 16, "the rest": 4}}, "structure": {"cell": {"a": 8.015, "b": 4.619, "c": 8.076, "beta": 109.22}, "sites": [["Ba", "1a", 0, 0, 0], ["Pb", "1e", 0.5, 0.5, 0], ["Sn", "1f", 0, 0.5, 0.5], ["Sn", "1g", 0.5, 0, 0.5], ["Te", "2m", 0.2536, 0, 0.7359], ["Te", "2n", 0.2642, 0.5, 0.2698]], "relaxed_in": "r²SCAN+rVV10", "starting_structure": "a calculated one from the Alexandria database"}, "ground_state": {"method": "r²SCAN+rVV10", "program": "our DFT code", "energy_above_hull_meV_per_atom": 51, "magnetic_order": "none"}, "notes_on_the_results": {"notes": ["Part of Pb 6p lies far down, among the s bands, which pull its lower mark down to −9.3 eV, and can pull its centre too, which comes out at −3.06 eV, so neither is given as a value.", "Part of Sn 5p lies far down, among the s bands, which pull its lower mark down to −10.0 eV, and can pull its centre too, which comes out at −3.47 eV, so neither is given as a value.", "The highest energy at which Ba 5p holds most of the states is −13.07 eV, and the next band begins 1.10 eV above that."]}, "run_times": {"this_property": ["Our DFT code, r²SCAN+rVV10 single point with density of states, 2 runs (8 atoms, 112 k-points, 768-point k-mesh for the density of states): 45 to 63 s each on 16 vCPUs (Intel Xeon).", "Of these, the runs added for the analysis of the shells (methods run: r²SCAN+rVV10) used 17 vCPU-minutes.", "Of these, the runs added for the analysis of the band edges (methods run: r²SCAN+rVV10) used 12 vCPU-minutes.", "A calculation may also rest on runs that weren't added for it."]}}